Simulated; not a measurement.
{"material": "Fm-3m TiN(100) on P4/mmm NbIr(101)", "family": "joints between two conductors", "design": {"substrate": "NbIr", "film": "TiN", "fit": 1}, "method": "One abrupt interface between two stoichiometric slabs in vacuum, at 0 K, with the film strained to the substrate. Indices are on the axes of each space group's standard setting. Each crystal was relaxed beforehand in r²SCAN+rVV10 in VASP. The learned potential PET-MAD ranked its faces and endings, and with D3 chose the arrangement, and but for magnetic metals and some other magnets set the film's thinning and inner displacements and each slab's far face, which DFT holds as they are. r²SCAN+rVV10 in our DFT code (PAW, 480 eV, dipole correction) relaxed up to 6 Å on each side of the interface, and the same atoms of each slab alone, for up to three pairs of endings. The values are those of the pair with the highest work of separation less the cost of its two cuts, which is the potential's less what the bare slabs gain in DFT.", "check_against_measurements": {"summary": "The works were compared with published values for 30 pairs. The 6 pairs of solid elements, whose values rest on estimated surface energies, were 0.27 J/m² off (root mean square), but the 24 of a metal on a carbide, nitride or boride, mostly measured as liquid drops and then raised by 28% (the median by which the solid metals' calculated surface energies exceed their liquids' measured surface tensions), were 1.3 J/m² too high on average, and their differences hardly beat predicting none (1.15 against 1.26 J/m²). The work functions of 41 faces, nearly all of elements, were 0.31 eV off, and 0.11 eV too low on average. Works between other compounds, and the distance, are unchecked. About a fifth of the library was added after this comparison: most of its magnets, ordered alloys and semimetals, every crystal of over 24 atoms, and those with Pr, Nd or a noble gas.", "properties": {"work of separation": {"bar": "missed, with an error in a change of 1.18 J/m², against a bar of 0.45 and 1.44 for predicting no change", "least_change_taken_as_resolved": "1.45 J/m²"}, "contact potential": {"bar": "missed, with an error in a change of 0.41 eV, against a bar of 0.30 and 0.82 for predicting no change", "least_change_taken_as_resolved": "0.45 eV"}}}, "warnings": ["Nothing tests how far the two crystals would react in time, or whether this interface could be grown. Other faces, endings or oxygen contents can give very different values."], "substrate": {"formula": "NbIr", "space_group": "P4/mmm", "lattice_lengths_A": [2.853, 2.853, 3.857], "face": "(101)", "cells_in_the_ending": 1, "outer_planes_before_relaxing": "NbIr, NbIr at 2.3 Å", "on_the_relaxed_bare_face": "each element's outermost atom lies at a depth of 0.0 Å for Nb and 0.2 Å for Ir", "bare_work_function_eV": 4.38}, "film": {"formula": "TiN", "space_group": "Fm-3m", "lattice_lengths_A": [4.233, 4.233, 4.233], "face": "(100)", "cells_in_the_ending": 1, "outer_planes_before_relaxing": "TiN, TiN at 2.1 Å", "on_the_relaxed_bare_face": "each element's outermost atom lies at a depth of 0.0 Å for N and 0.2 Å for Ti", "note": "The lattice lengths are the unstrained crystal's, and the bare levels the strained film's.", "bare_work_function_eV": 2.82}, "fit": "5 cells of TiN(100) on 3 of NbIr(101), with [011] along [010], in 41.1 Å² and 96 atoms; the film is strained by −3.8% and −4.7% in the plane and +1.6% along its normal", "values": {"work_of_separation_J_per_m2": 2.99, "shortest_distance_across_A": 2.24, "contact_potential_eV": -1.57}, "standard_errors": {}, "definitions": {"work_of_separation_J_per_m2": "The energy to part the interface into two relaxed slabs, with the film still strained.", "shortest_distance_across_A": "The shortest distance between an atom of the substrate and one of the film.", "contact_potential_eV": "The film's work function less the substrate's, on the bare faces that join."}, "search": ["the learned potential PET-MAD, with D3's dispersion, relaxed 32 placings, and has a work of separation of 3.08 J/m² for this one", "NbIr ends, before relaxing and in one cell of its face, in NbIr, NbIr at 2.3 Å", "TiN ends, before relaxing and in one cell of its face, in TiN, TiN at 2.1 Å", "NbIr's (101) is (111) on the fcc-like axes that are often used for it"], "other_endings": [], "bonding": "shortest distance across 2.24 Å (N–Nb, the film's atom first); contacts within 1.17 times their covalent radii and 0.7 Å of both atoms' shortest: N–Nb 7.3 per nm² at 2.24–2.34 Å, Ti–Ir 12.2 per nm² at 2.53–3.26 Å, Ti–Nb 9.7 per nm² at 2.91–2.92 Å", "structure": {"cell_A": [[2.853, 0.0, 0.0], [0.0, 14.392, 0.0], [0.0, 0.0, 38.4]], "symbols": "Nb Ir Nb Ir Nb Ir Nb Ir Nb Ir Nb Ir Nb Ir Nb Ir Nb Ir Nb Ir Nb Ir Nb Ir Nb Ir Nb Ir Nb Ir Nb Ir Nb Ir Nb Ir Ti N Ti N Ti N Ti N Ti N Ti N Ti N Ti N Ti N Ti N Ti N Ti N Ti N Ti N Ti N Ti N Ti N Ti N Ti N Ti N Ti N Ti N Ti N Ti N Ti N Ti N Ti N Ti N Ti N Ti N", "substrate_atoms": 36, "positions_from_the_learned_potential_A": [[0.0, 0.37, 6.74], [1.43, 2.77, 6.93], [2.85, 2.82, 9.18], [1.43, 0.45, 8.96], [0.0, 4.51, 11.4], [1.43, 2.11, 11.4], [0.0, 1.4, 13.7], [1.43, 3.8, 13.7], [0.0, 3.14, 15.98], [1.43, 0.72, 16.13], [2.85, 0.56, 18.52], [1.43, 2.99, 18.2], [0.0, 5.17, 6.74], [1.43, 7.57, 6.93], [2.85, 7.61, 9.18], [1.43, 5.25, 8.96], [0.0, 9.3, 11.4], [1.43, 6.9, 11.4], [0.0, 6.2, 13.7], [1.43, 8.6, 13.7], [0.0, 7.95, 15.98], [1.43, 5.52, 16.13], [0.0, 5.53, 18.5], [1.43, 8.09, 18.2], [0.0, 9.97, 6.74], [1.43, 12.37, 6.93], [2.85, 12.41, 9.18], [1.43, 10.05, 8.96], [0.0, 14.1, 11.4], [1.43, 11.7, 11.4], [0.0, 11.0, 13.7], [1.43, 13.4, 13.7], [0.0, 12.74, 15.79], [1.43, 10.33, 16.13], [0.0, 10.5, 18.52], [1.43, 12.73, 17.94], [0.0, 2.66, 31.43], [1.43, 4.1, 31.66], [1.43, 4.1, 29.39], [0.0, 2.66, 29.41], [0.0, 2.66, 27.28], [1.43, 4.1, 27.25], [1.43, 4.09, 25.11], [0.0, 2.65, 25.17], [0.0, 2.67, 23.06], [1.43, 4.11, 22.97], [1.43, 4.09, 20.76], [0.0, 2.7, 20.99], [0.0, 14.17, 31.43], [1.43, 1.22, 31.66], [1.43, 1.22, 29.39], [0.0, 14.17, 29.41], [0.0, 14.17, 27.28], [1.43, 1.22, 27.25], [1.43, 1.21, 25.1], [0.0, 14.16, 25.1], [0.0, 14.16, 22.91], [1.43, 1.21, 22.99], [1.43, 1.32, 20.91], [0.0, 14.23, 20.71], [0.0, 11.29, 31.43], [1.43, 12.73, 31.66], [1.43, 12.73, 29.39], [0.0, 11.29, 29.41], [0.0, 11.3, 27.28], [1.43, 12.73, 27.25], [1.43, 12.73, 25.07], [0.0, 11.3, 25.1], [0.0, 11.31, 22.91], [1.43, 12.73, 22.86], [1.42, 12.74, 20.53], [0.0, 11.24, 20.7], [0.0, 8.41, 31.43], [1.43, 9.86, 31.66], [1.43, 9.85, 29.39], [0.0, 8.41, 29.41], [0.0, 8.42, 27.28], [1.43, 9.85, 27.25], [1.43, 9.86, 25.1], [0.0, 8.42, 25.17], [0.0, 8.4, 23.06], [1.43, 9.86, 22.99], [1.43, 9.76, 20.92], [0.0, 8.38, 20.99], [0.0, 5.54, 31.43], [1.43, 6.98, 31.66], [1.43, 6.98, 29.39], [0.0, 5.54, 29.41], [0.0, 5.54, 27.28], [1.43, 6.98, 27.25], [1.43, 6.98, 25.11], [0.0, 5.54, 25.12], [0.0, 5.54, 22.94], [1.43, 6.96, 22.97], [1.43, 6.99, 20.75], [0.0, 5.54, 20.72]], "relaxed_positions_A": [[0.0, 0.37, 6.74], [1.43, 2.77, 6.93], [2.85, 2.82, 9.18], [1.43, 0.45, 8.96], [0.0, 4.51, 11.4], [1.43, 2.11, 11.4], [0.0, 1.4, 13.7], [1.43, 3.8, 13.7], [0.0, 3.09, 15.94], [1.43, 0.68, 16.13], [2.85, 0.6, 18.49], [1.43, 3.02, 18.19], [0.0, 5.17, 6.74], [1.43, 7.57, 6.93], [2.85, 7.61, 9.18], [1.43, 5.25, 8.96], [0.0, 9.3, 11.4], [1.43, 6.9, 11.4], [0.0, 6.2, 13.7], [1.43, 8.6, 13.7], [0.0, 7.91, 15.94], [1.43, 5.47, 16.15], [0.0, 5.53, 18.48], [1.43, 8.05, 18.18], [0.0, 9.97, 6.74], [1.43, 12.37, 6.93], [2.85, 12.41, 9.18], [1.43, 10.05, 8.96], [0.0, 14.1, 11.4], [1.43, 11.7, 11.4], [0.0, 11.0, 13.7], [1.43, 13.4, 13.7], [0.0, 12.7, 15.79], [1.43, 10.29, 16.14], [0.0, 10.45, 18.49], [1.43, 12.72, 17.98], [-0.0, 2.66, 31.45], [1.43, 4.1, 31.68], [1.42, 4.1, 29.41], [-0.0, 2.66, 29.43], [0.0, 2.66, 27.3], [1.43, 4.1, 27.27], [1.43, 4.1, 25.14], [0.0, 2.66, 25.18], [0.0, 2.67, 23.05], [1.43, 4.11, 22.97], [1.43, 4.08, 20.74], [0.0, 2.69, 20.98], [-0.0, 14.17, 31.45], [1.43, 1.22, 31.68], [1.42, 1.22, 29.41], [-0.0, 14.17, 29.43], [0.0, 14.17, 27.3], [1.43, 1.22, 27.27], [1.43, 1.21, 25.11], [0.0, 14.17, 25.12], [0.0, 14.15, 22.94], [1.43, 1.21, 22.99], [1.43, 1.3, 20.92], [0.0, 14.22, 20.69], [-0.0, 11.29, 31.45], [1.43, 12.73, 31.68], [1.42, 12.73, 29.41], [-0.0, 11.29, 29.43], [0.0, 11.3, 27.3], [1.43, 12.73, 27.27], [1.43, 12.74, 25.11], [0.0, 11.3, 25.13], [0.0, 11.32, 22.95], [1.43, 12.73, 22.88], [1.43, 12.73, 20.51], [0.0, 11.24, 20.7], [-0.0, 8.41, 31.45], [1.43, 9.86, 31.68], [1.42, 9.85, 29.41], [-0.0, 8.41, 29.43], [0.0, 8.42, 27.3], [1.43, 9.85, 27.27], [1.43, 9.86, 25.11], [0.0, 8.41, 25.18], [0.0, 8.4, 23.06], [1.43, 9.86, 22.99], [1.43, 9.77, 20.95], [0.0, 8.39, 20.98], [-0.0, 5.54, 31.45], [1.43, 6.98, 31.68], [1.42, 6.98, 29.41], [-0.0, 5.54, 29.43], [0.0, 5.54, 27.3], [1.43, 6.98, 27.27], [1.43, 6.97, 25.15], [0.0, 5.54, 25.12], [0.0, 5.54, 22.93], [1.43, 6.96, 22.97], [1.43, 7.0, 20.72], [0.0, 5.54, 20.72]], "largest_force_eV_per_A": 0.05}, "run_times": ["structure search with the learned potential PET-MAD and D3 (96 atoms): 102 s on 16 vCPUs (Intel Xeon).", "r²SCAN+rVV10 relaxation of a slab in our DFT code, 3 runs (36 to 96 atoms): 64 to 317 s each on 16 vCPUs (AMD EPYC, Intel Xeon).", "r²SCAN+rVV10 single point of a slab in our DFT code, 3 runs (36 to 96 atoms): 37 to 144 s each on 16 vCPUs (AMD EPYC)."]}